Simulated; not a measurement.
{"step": "CH3C(C)CH2* → CH3C(C)CH* + H*", "face": "RuAl(100)", "about": "Part of a network of reactions for the thermal atomic layer deposition of RuAl on itself. The slab was cut from the crystal at rev-vdW-DF2's lattice (a = 2.993 Å), and is 8.8 Å thick, with its lowest 57% of atoms held and Al outermost. In rev-vdW-DF2 it had the lowest surface energy of 8 endings of 5 low-index faces that aren't polar, each in its smallest cell, at chemical potentials midway between those of the film's equilibria with its two neighbouring solids. In rev-vdW-DF2's tests of this slab with Cl, CO and an adatom, a finer k-mesh than the energies' moved an energy of adsorption by up to 0.02 eV (0.9%), a wider cell (where the site was the same) by 0.02 eV (0.9%), and more held layers by 0.02 eV (1.2%), where the percentages are of those energies' mean size.", "method": "Plane-wave PAW DFT in our DFT code. rev-vdW-DF2 made the structures and vibrations, from starts that learned potentials proposed, and r²SCAN+rVV10, optB88-vdW and RPBE are single points on those structures. optB88-vdW is close kin to rev-vdW-DF2, so their agreement shows little, and RPBE has no dispersion, so it binds large fragments too weakly. A star marks what is adsorbed. Each fragment is alone in its cell on a clean face, where a film that grows is crowded and rough. Energies are electronic, with no zero-point energy unless they say so. The slab is Al48Ru36, with its lowest 48 atoms held, in a cell of 1.07 nm² by 25 Å, with a dipole correction. Its k-mesh is 2×2 shifted for structures and 3×3 for energies, which are extrapolated from a Gaussian smearing of 0.2 eV. Each energy had a search for lower electronic states. rev-vdW-DF2's also tested for a magnet, and the other methods have spin only where it found one. Wavenumbers are with the slab held still, so by the reduced mass the stretch of a bond to one of its atoms is too low, by up to about half where that atom is much the lighter. Reactants and products are each at their lowest found, and apart, from runs that aren't among those timed here. Atoms count as bonded within 1.22 times the sum of their covalent radii plus 0.1 Å, and hollows of different stacking aren't told apart.", "search": "The learned potential PET-MAD began 18 scans and 40 guesses with the bonds half made, and refined the lowest, which it also tried at 24 other places. Another learned potential climbed from 32 copies of the lowest tops. DFT tried 2 of the lowest paths, and a lower one may exist. Moves between sites and conformers are taken to be faster than the step. One calculator jumped between all these structures, which is the likely cause of any warning on its trajectory's energy.", "known_errors": ["Against 15 barriers of small molecules on Ru, Rh, Ir and NiAl, derived from measurements (three are those of functionals that match molecular beams, one of them RPBE), the mean absolute error was 0.41 eV (46% of the mean size) in rev-vdW-DF2, 0.50 (55%) in r²SCAN+rVV10, 0.35 (39%) in optB88-vdW and 0.16 (18%) in RPBE. On average rev-vdW-DF2 put the 7 from the gas 0.56 eV (77%) too low, the 5 splittings on the surface 0.29 eV (31%) too low and the 3 recombinations 0.28 eV (22%) too high. In rev-vdW-DF2, 29 differences between them of over 0.2 eV (0.87 on average) were 58% off, and 86% had the right sign. So rev-vdW-DF2 missed our pass mark (0.2 eV and 25%, with differences under 50% off and 85% right in sign). RPBE met it. Trends between faces are barely tested. No measured case had a halogen, a precursor or a large ligand, or was on Mo or a silicide.", "A random 162 steps were searched again on PET-MAD alone, about three times as hard and from another seed. In rev-vdW-DF2 its top was over 0.1 eV lower (about 14% of a typical barrier) in 24, and that much higher in 11. Only 10 of the lower ones were converged saddles that lead to the products, and those were at most 0.5 eV lower.", "As a test of the program alone, VASP made r²SCAN+rVV10 single points on the same structures for 1099 steps of smaller fragments without spin. Its barriers differed from our DFT code's by a mean 0.004 eV (0.6% of their mean size), and by at most 0.03."], "outcome": "The top is a saddle that was converged on DFT's forces, with a negative curvature along its mode. DFT relaxations from its two sides gave the structures before and after it. Those could stop at 0.05 eV/Å, so either may be a shelf and no true minimum.", "top_above_the_reactants_eV": {"rev-vdW-DF2": 1.28, "r²SCAN+rVV10": 1.3, "optB88-vdW": 1.35, "RPBE": 1.38, "range": "0.10 eV, 8% of their mean size (0.07 eV without RPBE)"}, "reaction_energy_eV": {"rev-vdW-DF2": 0.4, "r²SCAN+rVV10": 0.61, "optB88-vdW": 0.3, "RPBE": 0.38, "range": "0.31 eV, 73% of their mean size (0.31 eV without RPBE)", "signs": "agree"}, "rates": {"about": "By transition-state theory, at kT/h over the highest in free energy of the top and the two sides, with no tunnelling, diffusion or count of equivalent paths. Where two fragments meet, a constant is per site, and is to be multiplied by both coverages. The adsorbate's atoms vibrate harmonically on a rigid slab, with imaginary modes and those under 50 cm⁻¹ raised to that, which understates the entropy of what is loosely bound.", "°C": [200, 300, 400], "forward": {"rev-vdW-DF2_zero_point_change_to_the_top_eV": -0.17, "rev-vdW-DF2_prefactor_over_the_top_at_300_°C_per_s": "8.5e+12", "log10_rate_constant_per_s": {"rev-vdW-DF2": [1.1, 3.2, 4.7], "r²SCAN+rVV10": [0.8, 3.0, 4.5], "optB88-vdW": [0.4, 2.6, 4.2], "RPBE": [-0.1, 2.3, 3.9], "range": [1.2, 0.9, 0.8], "range_without_RPBE": [0.7, 0.6, 0.5]}}, "backward": {"rev-vdW-DF2_zero_point_change_to_the_top_eV": -0.07, "rev-vdW-DF2_prefactor_over_the_top_at_300_°C_per_s": "1.2e+13", "log10_rate_constant_per_s": {"rev-vdW-DF2": [4.4, 6.0, 7.1], "r²SCAN+rVV10": [6.4, 7.6, 8.5], "optB88-vdW": [2.5, 4.4, 5.8], "RPBE": [3.0, 4.8, 6.1], "range": [3.9, 3.2, 2.7], "range_without_RPBE": [3.9, 3.2, 2.7]}}}, "in_rev-vdW-DF2": {"apart": {"CH3C(C)CH2*": "C to 3 Al and 1 Ru; C to 1 Al", "CH3C(C)CH*": "C to 2 Al and 1 Ru; C to 2 Al", "H*": "H to 1 Al"}, "along_the_path": {"before": {"eV_against_the_top_on_the_structures_mesh": -1.25, "parting_C3–H5_Å": 1.11, "bonded": "C to 3 Al and 1 Ru; C to 1 Al"}, "top": {"eV_against_the_top_on_the_structures_mesh": 0.0, "parting_C3–H5_Å": 1.56, "bonded": "C to 3 Al and 1 Ru; C to 1 Al; H to 1 Al and 1 Ru"}, "after": {"eV_against_the_top_on_the_structures_mesh": -0.84, "parting_C3–H5_Å": 3.33, "bonded": "C to 2 Al and 1 Ru; C to 2 Al; H to 1 Ru"}}, "at_the_top": {"bonds_to_the_slab_Å": {"C1–Al(s)": [1.93, 2.21, 2.3], "C1–Ru(s)": [2.31], "C3–Al(s)": [1.98], "H5–Al(s)": [1.93], "H5–Ru(s)": [1.96]}, "own_bonds_Å": {"C1–C2": 1.44, "C2–C3": 1.41, "C3–H4": 1.1, "C2–C6": 1.51, "C6–H7": 1.1, "C6–H8": 1.1, "C6–H9": 1.1}, "bader_charge_e": -2.46, "bader_charges_e": {"C1": -1.53, "C2": -0.09, "C3": -0.69, "H4": -0.01, "H5": -0.16, "C6": 0.02, "H7": 0.01, "H8": -0.01, "H9": -0.01}, "work_function_eV": {"clean": 3.36, "with_it": 3.54}, "d_band_centre_of_the_bonded_atoms_when_clean_eV": -1.24, "largest_move_of_a_slab_atom_Å": 0.2, "wavenumbers_cm-1": "1205i 74 81 148 208 215 268 388 509 522 637 724 880 947 983 989 1013 1095 1279 1320 1341 1420 1433 2924 2975 3002 3011", "structure_Å": "C1 0.00 0.00 0.97; C2 -0.63 0.66 2.08; C3 -1.13 1.97 1.90; H4 -1.62 2.48 2.74; H5 -2.18 1.98 0.75; C6 -0.70 -0.05 3.41; H7 0.29 -0.04 3.89; H8 -0.98 -1.11 3.28; H9 -1.41 0.43 4.09; Ru(s) -0.13 0.45 -1.29; Al(s) 1.88 0.77 0.09; Al(s) -2.11 -0.07 0.05; Al(s) 0.33 -1.70 0.12; Al(s) -0.46 2.62 0.15; Ru(s) -2.61 2.09 -1.16"}}, "run_times": ["a search for a fragment's poses with the learned potential PET-MAD (93 atoms): 722 s on 16 vCPUs (AMD EPYC).", "a search for a step's saddles with the learned potential PET-MAD (93 atoms): 948 s on 16 vCPUs (AMD EPYC).", "rev-vdW-DF2 search for a saddle and its ends in our DFT code, with the learned potential PET-MAD choosing the steps, 2 runs (93 atoms): 686 to 707 s each on 16 vCPUs (AMD EPYC).", "rev-vdW-DF2 relaxation of a slab in our DFT code (84 atoms): 28 s on 16 vCPUs (AMD EPYC).", "rev-vdW-DF2 single point on a slab in our DFT code, with a search for lower electronic states, 3 runs (84 to 93 atoms): 19 to 275 s each on 16 vCPUs (AMD EPYC).", "r²SCAN+rVV10 single point on a slab in our DFT code, with a search for lower electronic states, 2 runs (84 to 93 atoms): 89 to 187 s each on 16 vCPUs (AMD EPYC).", "optB88-vdW single point on a slab in our DFT code, with a search for lower electronic states, 2 runs (84 to 93 atoms): 42 to 79 s each on 16 vCPUs (AMD EPYC).", "RPBE single point on a slab in our DFT code, with a search for lower electronic states, 2 runs (84 to 93 atoms): 21 to 29 s each on 16 vCPUs (AMD EPYC).", "searches for saddles and their ends with a learned potential, and not DFT (93 atoms): 9 s on one shared H100.", "rev-vdW-DF2 force constants of an adsorbate by finite differences in our DFT code, 2 runs (93 atoms): 453 to 575 s each on 16 vCPUs (AMD EPYC)."]}